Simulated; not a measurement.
{"step": "Ge–H + H′₂ → Ge–H′ + HH′", "site": "a dangling bond on Ge, backed by two O and one Ge", "place": "1.1 Å into the amorphous GeO₂ from interface 1, Ge(001) under GeO₂", "stack": "GeO₂ on Ge(001) (model 2)", "series": ["a molecule that takes the H off one passivated site (at H100, a dangling bond on Ge, backed by two O and one Ge) in a stack of GeO₂ on Ge(001) (model 2), by the molecule"], "model": "The clean cell has 192 atoms and is 11.4 × 11.4 Å in the plane. It repeats 18 Å of Ge and 10 Å of amorphous GeO₂, with no vacuum. In the plane the Ge has r²SCAN's lattice constant (a = 5.677 Å). The film is one small, fully bonded network of about 3.7 g/cm³, which stands in for the glass. The channel's atoms with one, two and three bonds to O number 3, 6 and 1 at interface 1, and 3, 3 and 4 at interface 2. The cell is one of 48 networks that were annealed by switching bonds under a model of springs, with four H atoms on chosen sorts of site. The learned potential PET-MAD relaxed the lowest, and r²SCAN chose among eight for a low energy, a clean gap, a small field in the channel and a usual density. The cell was aged until 47 anneals and pushes with PET-MAD proposed nothing that r²SCAN put 0.01 eV lower. r²SCAN then relaxed its atoms and its period. A real interface has many local structures, and this is only one.", "method": "Plane-wave PAW DFT in our DFT code, with waves that fade out about a cutoff of 510 eV and end at 561, the one k-point (¼, ¼, ¼) and 0.01 eV of Gaussian smearing. A model of springs sketched routes for this step, with its possible partners and the sides from which they meet. PET-MAD and another learned potential followed those, and proposed 2 routes. The meta-GGA r²SCAN took a single point at each one's top, and relaxed the ends of each, with all atoms free in a fixed lattice. It ran a climbing-image nudged elastic band of five inner images on 1 of them. The screened hybrid HSE06 then relaxed that route's ends and band again. The values in the double range-separated hybrid HISS are single points on HSE06's structures. The values in r²SCAN+rVV10 and the GGA RPBE are single points on r²SCAN's structures. The periodic images of each stage's fitted dipole are removed by this study's own model of layered dielectrics. Every functional's start, top and end were solved with a search for lower electronic states. This is one step at one site of one model, and another mechanism can be lower. The energies have no vibrations, tunnelling or temperature.", "known_errors": "Against 10 measured activation energies of H₂'s reaction with dangling bonds and of the H's loss, with zero-point terms, HSE06 was 0.35 eV off on average (16% of their size). That missed our marks, but beat predicting no change between like cases. The others' mean misses were: HISS 0.36 eV (17%), r²SCAN 0.39 eV (18%). At the Si and Ge of a channel, its barriers counted from H₂ in the gas were on average 0.33 eV too low (21%), and its energies to free an H atom 0.48 eV too high (18%). Some of the measured barriers count from H₂ dissolved in the oxide, which could move that first error by 0.1 eV (6%) either way. Those are all in Si, SiGe, SiC or SiO₂, and no other material's, passivant's or step's energy was checked. In 162 cases drawn at random, a wider search from another seed found a top over 0.1 eV lower in r²SCAN for 11, by up to 1.05 eV (65% of its barrier). In 124 cases, VASP's r²SCAN barrier on the same structures differed by 0.01 eV on average (0.9%).", "conventions": "The reaction energy is the end's less the start's. Each is this route's own local minimum, with the reactants or the products side by side, and their lowest form can lie well under it. Atoms keep their numbers in the clean stack, but for added ones and the site's own H, which follow those, and z runs across the layers. Each near atom is given in one periodic image, so a bond may cross the cell's edge. An IAO charge is an atom's charge in our DFT code's intrinsic atomic orbitals.", "bonds_in_HSE06": {"broken": ["Ge99–H193", "H194–H195"], "formed": ["Ge99–H194", "H193–H195"]}, "barrier_eV": {"HSE06": 2.77, "HISS": 2.97, "r²SCAN": 2.72, "r²SCAN+rVV10": 2.72, "RPBE": 2.7}, "reverse_barrier_eV": {"HSE06": 2.3, "HISS": 2.53, "r²SCAN": 2.25, "r²SCAN+rVV10": 2.25, "RPBE": 2.12}, "reaction_energy_eV": {"HSE06": 0.47, "HISS": 0.44, "r²SCAN": 0.47, "r²SCAN+rVV10": 0.47, "RPBE": 0.58}, "eV over the neutral passivated site alone and H₂ in the gas": {"start": {"HSE06": 0.15, "HISS": 0.11, "r²SCAN": 0.05, "r²SCAN+rVV10": -0.05, "RPBE": 0.38}, "top": {"HSE06": 2.92, "HISS": 3.08, "r²SCAN": 2.78, "r²SCAN+rVV10": 2.67, "RPBE": 3.08}, "end": {"HSE06": 0.61, "HISS": 0.55, "r²SCAN": 0.53, "r²SCAN+rVV10": 0.42, "RPBE": 0.95}}, "agreement_of_the_functionals": {"spread_of_the_barrier": "0.27 eV, or 10% of HSE06's barrier", "all_give_the_reaction_energy_one_sign": true}, "paths": {"HSE06": {"distance_along_it_angstrom": [0.0, 0.11, 1.23, 3.66, 5.84, 8.19, 10.3], "uncorrected_energy_eV": [0.0, 0.0, 0.05, 0.46, 2.77, 0.63, 0.47], "lengths_angstrom": {"Ge99–H193": [1.52, 1.52, 1.52, 1.51, 1.78, 2.85, 3.15], "Ge99–H194": [4.2, 4.16, 4.21, 3.3, 1.82, 1.53, 1.52], "H193–H195": [3.45, 3.42, 2.71, 1.7, 1.08, 0.74, 0.74], "H194–H195": [0.74, 0.74, 0.74, 0.74, 1.06, 1.99, 2.31]}}, "r²SCAN": {"distance_along_it_angstrom": [0.0, 1.29, 3.42, 4.03, 5.89, 8.33, 10.14], "uncorrected_energy_eV": [0.0, 0.06, 0.5, 0.6, 2.72, 0.62, 0.47], "lengths_angstrom": {"Ge99–H193": [1.53, 1.52, 1.51, 1.51, 1.78, 2.84, 3.15], "Ge99–H194": [4.19, 4.41, 3.4, 3.17, 1.82, 1.53, 1.53], "H193–H195": [3.44, 2.22, 1.7, 1.68, 1.08, 0.74, 0.74], "H194–H195": [0.74, 0.74, 0.74, 0.74, 1.07, 2.08, 2.32]}}}, "hydrogen's_vibrations_in_r²SCAN": {"moving_atoms_with_all_others_held": ["H193", "H194", "H195"], "harmonic_modes_per_cm": {"start": [216, 288, 298, 357, 410, 635, 727, 2120, 4421], "top": ["1729i", 429, 518, 601, 1097, 1245, 1488, 1771, 1889], "end": [219, 443, 458, 476, 666, 699, 735, 2117, 4430]}, "zero_point_energy_to_add_eV": {"barrier": {"H": -0.027, "D": -0.019}, "reverse_barrier": {"H": -0.075, "D": -0.053}, "reaction_energy": {"H": 0.048, "D": 0.034}}}, "rates": {"about": "Estimates as (kT/h) exp(−barrier/kT), with any zero-point term above, and with no entropy or tunnelling. They are for atoms that already lie as at that end, so the supply of a reactant isn't in them. A barrier under 0.15 eV has none, nor has a path with no top between its ends, or an end that is held or that lies over a dip. The isotope ratio is from the harmonic partition functions of the modes above. An error of 0.1 eV is a factor of 18 at 125 °C, and of 6 at 400 °C.", "forward at 125 °C": {"log10_per_second": {"HSE06": -21.8, "HISS": -24.3, "r²SCAN": -21.2, "r²SCAN+rVV10": -21.2, "RPBE": -20.9}, "spread_in_decades": 3.4, "rate_over_that_with_D_for_every_moving_H": 2.6}, "forward at 400 °C": {"log10_per_second": {"HSE06": -7.4, "HISS": -8.9, "r²SCAN": -7.0, "r²SCAN+rVV10": -7.0, "RPBE": -6.9}, "spread_in_decades": 2.0, "rate_over_that_with_D_for_every_moving_H": 2.3}, "reverse at 125 °C": {"log10_per_second": {"HSE06": -15.2, "HISS": -18.2, "r²SCAN": -14.6, "r²SCAN+rVV10": -14.6, "RPBE": -13.0}, "spread_in_decades": 5.2, "rate_over_that_with_D_for_every_moving_H": 3.1}, "reverse at 400 °C": {"log10_per_second": {"HSE06": -3.5, "HISS": -5.2, "r²SCAN": -3.1, "r²SCAN+rVV10": -3.1, "RPBE": -2.2}, "spread_in_decades": 3.0, "rate_over_that_with_D_for_every_moving_H": 2.4}}, "electrons_in_HSE06": {"gap of Ge, eV": 0.67, "start": {"iao_charges": {"H193": -0.06, "H194": 0.01, "H195": -0.01, "Ge99": 0.96}}, "top": {"iao_charges": {"H193": -0.16, "H194": -0.18, "H195": 0.19, "Ge99": 1.06}}, "end": {"iao_charges": {"H193": 0.01, "H194": -0.06, "H195": 0.0, "Ge99": 0.96}}}, "ends_in_HSE06": {"start": [{"atom": "H193", "bonds_angstrom": {"Ge99": 1.524}}, {"atom": "H194", "bonds_angstrom": {"H195": 0.742}}, {"atom": "H195", "bonds_angstrom": {"H194": 0.742}}, {"atom": "Ge99", "bonds_angstrom": {"H193": 1.524, "O133": 1.764, "O165": 1.767, "Ge96": 2.446}, "bond_angles_degrees": [95.9, 105.1, 106.8, 114.2, 116.4, 118.1]}], "end": [{"atom": "H193", "bonds_angstrom": {"H195": 0.741}}, {"atom": "H194", "bonds_angstrom": {"Ge99": 1.525}}, {"atom": "H195", "bonds_angstrom": {"H193": 0.741}}, {"atom": "Ge99", "bonds_angstrom": {"H194": 1.525, "O133": 1.763, "O165": 1.768, "Ge96": 2.457}, "bond_angles_degrees": [94.2, 104.0, 106.9, 113.6, 118.2, 119.3]}]}, "near_atoms_in_HSE06_angstrom": {"start": {"H195": [1.03, 0.93, 3.07], "H194": [0.9, 0.59, 2.41], "H193": [-0.13, -0.21, 0.02], "Ge99": [-0.28, -0.93, -1.32], "O165": [1.35, -1.48, -1.73], "O154": [2.18, 1.51, 0.27], "O185": [-0.23, 2.67, 0.8], "O135": [-2.97, -0.47, -0.05], "O166": [2.09, -1.7, 1.18], "O133": [-1.29, -2.38, -1.25], "Ge119": [1.21, 2.89, -0.15], "O144": [-2.15, 0.04, 2.52], "Ge115": [-2.93, -1.15, 1.55], "Ge96": [-1.58, 0.21, -3.04], "O189": [0.13, -1.86, 3.11], "O181": [0.6, 2.9, -1.77], "Ge130": [-1.35, -3.49, 0.07], "O172": [-2.72, 1.33, -2.19], "Ge110": [-3.63, 1.0, -0.74], "O170": [-3.48, 2.26, 0.43], "Ge114": [-0.78, 3.52, 2.2], "Ge126": [1.75, -2.63, -2.99], "Ge4": [-1.92, 0.98, 3.96], "O148": [-1.24, 2.51, 3.53], "O138": [0.2, -3.31, -3.43], "O137": [3.35, 2.3, 2.77], "Ge124": [-0.17, -1.52, 4.79], "O161": [-0.79, 0.11, 4.95], "O168": [-2.14, 4.46, 1.65], "O150": [2.63, 0.75, 5.19], "Ge111": [3.68, 1.91, 4.44]}, "top, those over 0.1 Å from the start": {"H195": [0.0, 0.0, 0.0], "H194": [-0.28, -0.93, 0.43], "H193": [0.15, 0.67, -0.84], "Ge96": [-1.68, 0.18, -3.09], "O181": [0.64, 3.06, -1.75], "O137": [3.25, 2.23, 2.79]}, "end, those over 0.1 Å from the start": {"H195": [-1.23, 1.75, -0.34], "H194": [-0.14, -0.25, 0.02], "H193": [-1.35, 2.02, -1.02], "O154": [2.46, 1.44, 0.09], "O185": [0.2, 2.46, 1.1], "Ge119": [1.42, 2.83, -0.09], "O144": [-2.13, 0.16, 2.45], "Ge96": [-1.67, 0.17, -3.07], "O189": [0.14, -1.76, 3.09], "O181": [0.72, 2.99, -1.67], "O172": [-2.98, 1.18, -2.34], "Ge110": [-3.76, 0.94, -0.79], "O170": [-3.65, 2.21, 0.38], "Ge114": [-0.65, 3.48, 2.21], "O137": [3.29, 2.18, 2.71], "O168": [-1.91, 4.27, 1.32]}}, "in_a_second_code_eV": {"about": "r²SCAN single points on the same structures, over the start and uncorrected.", "VASP 6.6.1": {"top": 2.72, "end": 0.48}, "our DFT code": {"top": 2.72, "end": 0.47}}, "run_times": ["r²SCAN relaxation in our DFT code (192 atoms): 68 s on 16 vCPUs (AMD EPYC).", "r²SCAN single point with a search for lower states in our DFT code, 4 runs (192 to 194 atoms): 164 to 670 s each on 16 vCPUs (AMD EPYC, Intel Xeon, Intel Xeon 6975P-C).", "searches for saddles and their ends with a learned potential, and not DFT (194 atoms): 23 s on one shared H100.", "r²SCAN single point in our DFT code, 2 runs (194 atoms): 46 to 65 s each on 16 vCPUs (AMD EPYC).", "r²SCAN relaxation of a reaction's end in our DFT code, 4 runs (194 atoms): 134 to 239 s each on 16 vCPUs (AMD EPYC, Intel Xeon).", "search of the reaction's routes with the learned potential PET-MAD (194 atoms): 321 s on 16 vCPUs (Intel Xeon).", "r²SCAN elastic band in our DFT code (194 atoms): 1,567 s on 32 vCPUs (AMD EPYC 9755).", "HSE06 relaxation in our DFT code (192 atoms): 273 s on 32 vCPUs (AMD EPYC).", "HSE06 single point with a search for lower states in our DFT code (192 atoms): 41 s on one H200.", "HSE06 relaxation of a reaction's end in our DFT code, 2 runs (194 atoms): 258 to 288 s each on 32 vCPUs (AMD EPYC).", "HSE06 elastic band in our DFT code (194 atoms): 4,375 s on 32 vCPUs (AMD EPYC).", "HSE06 single point with a search for lower states in our DFT code, 3 runs (194 atoms): 827 to 2,031 s each on 32 vCPUs (AMD EPYC, Intel Xeon).", "HISS single point with a search for lower states in our DFT code, 3 runs (194 atoms): 850 to 1,530 s each on 32 vCPUs (AMD EPYC, Intel Xeon).", "HISS single point with a search for lower states in our DFT code (192 atoms): 61 s on one H200.", "RPBE single point with a search for lower states in our DFT code, 4 runs (192 to 194 atoms): 139 to 256 s each on 16 vCPUs (AMD EPYC, Intel Xeon).", "r²SCAN+rVV10 single point with a search for lower states in our DFT code, 4 runs (192 to 194 atoms): 274 to 411 s each on 16 vCPUs (Intel Xeon, Intel Xeon 6975P-C).", "r²SCAN displacements of hydrogen in our DFT code, 3 runs (194 atoms): 664 to 1,188 s each on 16 vCPUs (AMD EPYC, Intel Xeon)."]}